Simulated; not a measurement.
{"formula": "VSb", "space_group": "Pmma", "property": "magnetic ground state among collinear orders", "method": {"name": "r²SCAN+rVV10", "program": "dft", "known_error": "On metals of V to Ni other than oxides and halides in our tests, it told rightly whether a magnet has a net moment or is an antiferromagnet in 82 of 96, made strong magnets' net moments 14% too large on average, and gave moments to 13 of 22 that have no magnetic order. Its competing phases and elements may have used any of our builds. Put on one zero, their energies agreed within 0.13 meV per atom in nine of ten, but about one magnetic run in fifty ended in another state."}, "notes": ["The moments are spins alone, and a site's is that within a sphere whose radius is about 0.4 of its atom's shortest bond.", "A label such as V1 counts that element's sites, in the structure's order.", "The values with spin–orbit coupling rest on a further run, with no atom moved and the spins started along c. All the others leave it out.", "The polarisation is averaged over about 0.1 eV.", "Moments that are too large can reverse the polarisation's sign, as they do in iron.", "In our tests, without rVV10, r²SCAN made most magnetic metals' net moments too large, a few by over half. A weak moment can be several times too large, and even a large one may not be real."], "caution": "Some of these results are doubtful; see the notes after them.", "values": {"magnetic_order": "ferrimagnetic", "kind_of_order_is_decided_in_this_method": false, "net_moment_μB_per_formula_unit": 0.1, "magnetisation_T": 0.028, "site_moments_μB": {"V1": -0.64, "V2": 0.86}, "spin_polarisation_at_fermi_level_percent": 22, "with_spin_orbit": {"sizes_of_spin_moments_μB": {"V": {"from": 0.64, "to": 0.86}}, "net_spin_moment_μB_per_formula_unit": 0.09}, "without_it_on_the_same_k_points": {"sizes_of_spin_moments_μB": {"V": {"from": 0.64, "to": 0.86}}, "net_spin_moment_μB_per_formula_unit": 0.09}, "list_of_orders": [{"order": "the ground state's order (spins opposed in none of the V1–V1 pairs at 2.58 Å, all of the V1–V2 pairs at 2.65 Å, none of the V2–V2 pairs at 6.02 Å and none of the V1–V1 pairs at 7.24 Å)", "energy_meV_per_magnetic_atom": -5.8}, {"order": "spins opposed in none of the V1–V1 pairs at 2.58 Å, all of the V1–V2 pairs at 2.65 Å, all of the V2–V2 pairs at 6.02 Å and all of the V1–V1 pairs at 7.24 Å (0.6 μB on V)", "energy_meV_per_magnetic_atom": -3.2}, {"order": "spins opposed in all of the V1–V1 pairs at 2.58 Å and none at 7.24 Å (0.3 μB on only half of the V)", "energy_meV_per_magnetic_atom": -0.5}, {"order": "no moments", "energy_meV_per_magnetic_atom": 0}]}, "structure": {"cell": {"a": 5.198, "b": 4.278, "c": 7.237}, "sites": [["V", "2a", 0, 0, 0], ["V", "2f", 0.25, 0.5, 0.1311], ["Sb", "2e", 0.25, 0, 0.3588], ["Sb", "2f", 0.25, 0.5, 0.7687]], "relaxed_in": "r²SCAN+rVV10", "starting_structure": "a calculated one from the Open Quantum Materials Database"}, "ground_state": {"method": "r²SCAN+rVV10", "program": "dft", "energy_above_hull_meV_per_atom": 192}, "notes_on_the_results": {"notes": ["Another order lies about as low in the rougher runs, and the net moment is small, so the kind of order isn't decided.", "By their coarse meshes of k-points, the list's energies can be several meV off.", "The crystal lies 192 meV per atom above another structure of this formula, one from the Materials Project in space group Cmcm.", "Spins are parallel out to 2.60 Å, and opposed in all of the V1–V2 pairs at 2.68 Å and in none of the V2–V2 pairs at 3.22 Å. DFT often gives a metal weak moments that the real one lacks, so this one's may not be real.", "This is the lowest state found from 20 collinear starts. The list's distances and energies, per V, are from rougher runs with fewer k-points, on the structure relaxed from parallel spins. With the two compared states relaxed and with the full k-points, this state lies 6.8 meV per V below the state without moments."]}}